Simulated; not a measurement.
{"formula": "Sr3Ca7Ga4", "space_group": "C2/m", "property": "plasma frequency and Fermi velocity", "method": {"name": "r²SCAN", "program": "The DFT code and BoltzTraP2 26.3.1", "known_error": "In our tests on 28 metals, its plasma frequencies missed the measured ones by 13% in the median and were mostly too high, most of all in the magnets Fe and FeSn, at 1.7 and 2.6 times the measured."}, "notes": ["BoltzTraP2 interpolated the bands from 2438 irreducible k-points. The sums over the Fermi surface are at 300 K, without spin–orbit coupling. The plasma frequency is Drude's, unscreened. All electrons are taken to have one mean free path λ, which isn't calculated. Correlations that make electrons heavier are left out.", "These are the figures of the magnetic order that is given, and can change much with that order."], "caution": "The crystal's structure or ground state is in some doubt; see the notes after the results.", "values": {"plasma_frequency_eV": 1.25, "rms_fermi_velocity_1e5_m_per_s": 1.95, "resistivity_times_mean_free_path_1e-16_ohm_m2": 67.8, "lowest_plasma_frequency_eV": 1.09, "highest_plasma_frequency_eV": 1.34, "resistivity_times_mean_free_path_along_best_axis_1e-16_ohm_m2": 60.6, "resistivity_times_mean_free_path_along_worst_axis_1e-16_ohm_m2": 85.8, "spin_polarisation_of_current_percent": 87}, "structure": {"cell": {"a": 18.475, "b": 5.265, "c": 12.217, "beta": 127.47}, "sites": [["Sr", "2a", 0, 0, 0], ["Sr", "4i", 0.307, 0, 0.2885], ["Ca", "2c", 0, 0, 0.5], ["Ca", "4i", 0.1698, 0, 0.4097], ["Ca", "4i", 0.3063, 0, 0.9649], ["Ca", "4i", 0.4869, 0, 0.7232], ["Ga", "4i", 0.0983, 0, 0.824], ["Ga", "4i", 0.3197, 0, 0.7248]], "relaxed_in": "r²SCAN", "starting_structure": "a calculated one from the Alexandria database"}, "ground_state": {"method": "r²SCAN", "program": "dft", "energy_above_hull_meV_per_atom": 59, "magnetic_order": "ferrimagnetic"}, "notes_on_the_results": {"notes": ["The plasma frequency is 1.34 eV at 19° from c, 1.30 along b and 1.09 at 19° from the normal to the bc plane, with a root mean square of 1.25.", "The resistivity times λ is 60.6 × 10⁻¹⁶ Ω m² at 11° from [10−1], 62.2 along b and 85.8 at 17° from [101], with a harmonic mean of 67.8.", "The mean plasma frequency is 1.21 eV for the majority spin and 0.32 eV for the minority spin, which add in squares. In these sums the two spins have 0.48 and 0.05 states per eV and atom, with root-mean-square velocities of 1.97 and 1.70 × 10⁵ m/s. With one relaxation time, the current's spin polarisation is 87%, in favour of the majority spin.", "The remaining notes are on the crystal's structure and ground state.", "DFT often gives a metal weak moments that the real one lacks, so this one's may not be real."]}, "run_times": {"this_property": ["r²SCAN single point with band energies, 11 runs (14 atoms, 192 k-points, spin-polarised): from 64 s (bands at 320 k-points) to 2.4 min (bands at 952 k-points) on 16 vCPUs, summing to 19 min.", "BoltzTraP2, band interpolation and Boltzmann transport, 5 runs (14 atoms, 18 bands): from 3 s (50 irreducible k-points) to 39 s (2,438 irreducible k-points) on 4 vCPUs (AMD EPYC), summing to 57 s.", "Together these used 5.0 vCPU-hours."]}}